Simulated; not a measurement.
{"formula": "GaBF4", "space_group": "I-42m", "property": "effective masses", "method": {"name": "r²SCAN without spin–orbit coupling or phonons, as the bare bands' conductivity masses, averaged over each edge's carriers at 300 K", "program": "The DFT code and BoltzTraP2 26.3.1", "known_error": "We have no test on bands as narrow as its holes', whose masses depend strongly on the functional, and whose real carriers often hop as small polarons, while in our tests the electrons' masses of 12 semiconductors were 8% off HSE06's."}, "notes": ["A carrier's mass is the harmonic mean over directions.", "The distance to the next band is the least at one k-point, among the states within 0.1 eV of the edge.", "Coordinates of k are in the reciprocal axes of the conventional cell.", "The remaining notes are on the crystal's structure and ground state.", "The gap of a halide in r²SCAN is typically 25 to 35% too narrow, by our tests."], "caution": "The crystal's structure or ground state is in some doubt; see the notes after the results.", "values": {"electron_mass_mₑ": 0.92, "electron_density_of_states_mass_mₑ": 2.3, "effective_density_of_conduction_states_at_300_K_per_cm3": 8.9e+19, "conduction_bottom_at": "zone-boundary point k = (0.5, 0, 0.5)", "distance_to_the_next_conduction_band_eV": 1.2, "hole_mass_mₑ": 3.2, "hole_masses_by_direction_mₑ": {"in the ab plane": 4.4, "along c": 2.1}, "hole_density_of_states_mass_mₑ": 7.1, "effective_density_of_valence_states_at_300_K_per_cm3": 4.8e+20, "valence_top_at": "near k = (0.17, 0, 1)", "distance_to_the_next_valence_band_eV": 2.25}, "structure": {"cell": {"a": 5.218, "c": 6.757}, "sites": [["Ga", "2a", 0, 0, 0], ["B", "2b", 0, 0, 0.5], ["F", "8i", 0.1544, 0.1544, 0.3787]], "relaxed_in": "r²SCAN", "starting_structure": "a calculated one, made by putting other elements into a structure from the Materials Project or the Crystallography Open Database and relaxing it with the learned potential PET-OMat"}, "ground_state": {"method": "r²SCAN", "program": "dft", "energy_above_hull_meV_per_atom": 29, "magnetic_order": "none"}, "notes_on_the_results": {"notes": ["The remaining notes are on the crystal's structure and ground state.", "Another structure of this formula, one built by analogy with a form of InBF₄, in space group Pnma, lies 18 meV per atom below the crystal."]}, "run_times": {"this_property": ["r²SCAN single point with band energies, 6 runs (6 atoms, 5×5×5 k-mesh): from 5 s (bands at 1 k-point) to 13 s (bands at 320 k-points) on 4 vCPUs (AMD EPYC), summing to 60 s.", "BoltzTraP2, band interpolation and Boltzmann transport (6 atoms, 2 bands, 496 irreducible k-points): 5 s on 4 vCPUs (AMD EPYC).", "Together these used 4.3 vCPU-minutes."]}}